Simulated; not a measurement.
{"formula": "Ca2Au6Sn", "space_group": "P-3m1", "property": "Mössbauer parameters", "of": {"nucleus": "197Au"}, "method": {"name": "r²SCAN", "program": "dft", "known_error": "Those of linear gold(I) were 11 to 38% too small, and those of square-planar gold(III) up to 1.9 mm/s off, most of all where the measured one is near zero."}, "notes": ["Spin–orbit coupling is left out, which can move the gradients at and beside Au and Sn. In our tests it moved some heavy elements' by next to nothing, and Bi's in Bi₂Se₃ by over half.", "The line was fitted to shifts from −1.47 to +2.45 mm/s, so one outside that range may be further off."], "values": {"sites": {"Au": {"isomer_shift_mm_per_s": null, "quadrupole_splitting_mm_per_s": -0.98, "Vzz_1e21_V_per_m2": -9.27, "asymmetry": 0.1, "Vzz_axis": "at right angles to c"}}}, "structure": {"cell": {"a": 6.352, "c": 5.568}, "sites": [["Ca", "2d", "1/3", "2/3", 0.167], ["Au", "6i", 0.1871, 0.8129, 0.676], ["Sn", "1a", 0, 0, 0]], "relaxed_in": "r²SCAN", "starting_structure": "a calculated one from the Alexandria database"}, "ground_state": {"method": "r²SCAN", "program": "dft", "energy_above_hull_meV_per_atom": 6, "magnetic_order": "none"}, "notes_on_the_results": {"notes": ["The parameters are for atoms at rest. Velocities are for the γ ray of 77.3 keV. The splitting has the sign of eQVzz, for the ground level's tabulated quadrupole moment Q of +547 mb (Stone, IAEA, INDC(NDS)-0833, 2021).", "At Au the isomer shift comes out as +3.38 mm/s.", "By Löwdin's projections in the DFT code, Au's d orbitals hold 9.73 electrons, and dxy + dx²−y² − (dxz + dyz)/2 − dz² is +0.02, with z along the axis of Vzz. These counts move charge from anions to cations, so they compare only between sites with like neighbours, and to about 0.03 electron. A positive imbalance makes Vzz more positive, but uneven p orbitals, which aren't counted, often outweigh it.", "The isomer shift is against a source in Pt, from the density at the nucleus by a straight line that is fitted to the measured shifts of 12 sites. It misses those by nearly a fifth of their range, so the shift isn't given as a value."]}, "run_times": {"this_property": ["r²SCAN single point with electric field gradients (9 atoms, 2,535 k-points): 3.0 min on 4 vCPUs (Intel Xeon).", "r²SCAN single point with electric field gradients on a coarser k-mesh as a check (9 atoms, 1,152 k-points): 2.1 min on 4 vCPUs (Intel Xeon).", "r²SCAN single point (9 atoms, 576 k-points): 37 s on 4 vCPUs (AMD EPYC).", "Together these used 23 vCPU-minutes."]}}